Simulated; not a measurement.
{"formula": "Cr2GaC", "space_group": "P6_3/mmc", "property": "dilute substitutional solute", "of": {"solute": "Al"}, "method": {"name": "r²SCAN supercell, relaxed in a fixed cell and corrected for its strain", "program": "dft", "known_error": "In pure non-magnetic metals, plain r²SCAN missed 22 measured heats of solution by 0.13 eV on average and up to 0.5, 32 changes of volume by 0.6 Å³ and up to 3.8, with transition metals' the worst, and 18 bindings with a vacancy by 0.07 eV and up to 0.2, and all three heats at saturation were 0.3 to 0.7 eV too high; no compound was checked; no magnet was checked in this functional."}, "notes": ["One atom of Al took the place of one of Ga or Cr or C in an antiferromagnetic supercell of 96 atoms that repeats every 10.3 Å, and the atoms were relaxed in the fixed cell. Each of three unlike sites was calculated.", "The remaining notes are on the crystal's structure and ground state.", "r²SCAN can give a metal moments that are too large, or that the real one lacks, and can choose the wrong order."], "caution": "Some of these results are doubtful; see the notes after them.", "values": {"replaces": "Ga", "heat_of_solution_from_its_element_eV": -0.35, "chemical_potential_of_the_replaced_atom_for_that_heat_from_its_element_eV": -0.42, "heat_of_solution_at_saturation_eV": 0.15, "change_of_volume_Å3_per_solute_atom": 0.0}, "structure": {"cell": {"a": 2.963, "c": 12.474}, "sites": [["Cr", "4f", "1/3", "2/3", 0.5834], ["Ga", "2c", "1/3", "2/3", 0.25], ["C", "2a", 0, 0, 0]], "relaxed_in": "r²SCAN", "starting_structure": "a calculated one from the Materials Project"}, "ground_state": {"method": "r²SCAN", "program": "dft", "energy_above_hull_meV_per_atom": 0, "magnetic_order": "antiferromagnetic"}, "notes_on_the_results": {"notes": ["Its heat of solution on Ga is −0.35 eV, counted from fcc Al (space group Fm-3m), so dissolving it gives off heat. That is for the growth of the host that favours the solute most, with a chemical potential, counted from the element at 0 K, of −0.42 eV for Ga, in equilibrium with elemental C and elemental Cr. The heat would be 0.06 eV on Cr and 4.43 eV on C, in the growth that favours each. So those differences needn't be site preferences. The Al prefers the site of Ga to that of Cr by 0.58 eV where the host is grown poorest in Ga, the site of Ga to that of Cr by 0.08 eV where it is poorest in Cr, and the site of Ga to that of Cr by 0.37 eV where it is poorest in C. At saturation the heat on Ga is 0.15 eV, with chemical potentials, counted from the elements at 0 K, of −0.43 eV for Al and −0.35 eV for Ga, in equilibrium with elemental C, solid Cr₄Al from Alexandria and solid CrAl (structure by analogy). That heat depends on how stable solid Cr₄Al and solid CrAl really are, for which only a predicted structure was used. The higher the heat at saturation, the less dissolves.", "With the Al on Ga, relaxing moves the nearest atoms: 6 Cr by 0.01 Å outwards; 6 Ga by 0.03 Å inwards. The Al stays on the site, and as nearest neighbours has 6 Cr at 2.70 Å and 6 Ga at 2.94 Å. By the cell's stress and the host's bulk modulus, each atom of Al would hardly change the crystal's volume, by 0.0 Å³. The Al itself has next to no moment. The cell has a net moment of 0.12 μB.", "On Cr the Al would change the volume by +2.6 Å³, and has 3 C at 2.07 Å. On C it would change the volume by +15.2 Å³, ends 0.76 Å off the site, and has 6 Cr at 2.24 to 2.48 Å.", "No site between the atoms was calculated. Each cell was relaxed again after the Al had been pushed 0.3 Å off its place, so that no symmetry could hold it. That lowered the cell's energy by 0.25 eV for the lone Al on C, and the results above are for that form. A lower form may still have been missed. Zero-point motion and the entropy of vibrations are left out."]}, "run_times": {"this_property": ["Choice of a supercell: 1 s on 16 vCPUs (AMD EPYC).", "r²SCAN single point, 6 runs (spin-polarised): from 16 s (8 atoms, 2,160 k-points) to 7.0 min (96 atoms, 180 k-points) on 16 vCPUs (AMD EPYC), summing to 19 min.", "r²SCAN single point (96 atoms, 180 k-points, spin-polarised): 16 min on 32 vCPUs (Intel Xeon).", "r²SCAN relaxation in a fixed cell, 10 runs (96 atoms, 3×3×3 k-mesh, spin-polarised): from 2.1 min (4 steps) to 8.9 min (7 steps) on 16 vCPUs (AMD EPYC), summing to 47 min.", "Together these used 26 vCPU-hours.", "Its runs, timed or not, include those on the perfect crystal, but not any shared ones behind its elements' energies and its competing phases."]}}